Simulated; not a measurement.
{"formula": "CrSiF6", "space_group": "P-1", "property": "electric field gradients and quadrupole couplings", "method": {"name": "r²SCAN+U (U = 1 eV on Cr)", "program": "dft", "known_error": "In our tests on 74 crystals, none a known magnet or with a U, 83 quadrupole couplings lay typically 10% from the measured ones, but small ones can be far off, and in four salts with nearly degenerate d orbitals Fe's Mössbauer splittings were mostly 1.6 to 3 times too large."}, "notes": ["The gradients are for atoms at rest. Vzz is the tensor's principal value of largest size. A coupling is the size of eQVzz/h, for the isotope's tabulated quadrupole moment Q (Stone, IAEA, INDC(NDS)-0833, 2021). A site's number counts its element's sites in the structure's order.", "The gradients are those of the magnetic state, whose order, uneven filling of the orbitals or slight distortion can give a site a gradient or an asymmetry that the structure's symmetry forbids. Where it makes a site's atoms differ, the largest is given. An NQR line leaves out the hyperfine field of that order, which would split it.", "The remaining notes are on the crystal's structure and ground state.", "In our tests on five chlorides and bromides, the gap in r²SCAN with a U was up to 1.5 eV too narrow. We have tested no fluoride, whose gap may be several eV too narrow.", "r²SCAN+U can choose the wrong magnetic order, or give one to a crystal that really has none."], "caution": "The crystal's structure or ground state is in some doubt; see the notes after the results.", "values": {"sites": {"Cr": {"Vzz_1e21_V_per_m2": -8.63, "asymmetry": 0.02, "Vzz_axis": "at 87° to its shortest bond (to F)", "isotope": "53Cr", "quadrupole_coupling_size_MHz": 31.3, "highest_NQR_line_MHz": 15.7}, "Si": {"Vzz_1e21_V_per_m2": -2.85, "asymmetry": 0.06}, "F1": {"Vzz_1e21_V_per_m2": 14.3, "asymmetry": 0.22}, "F2": {"Vzz_1e21_V_per_m2": 14.0, "asymmetry": 0.18}, "F3": {"Vzz_1e21_V_per_m2": 13.5, "asymmetry": 0.11}}}, "structure": {"cell": {"a": 4.834, "b": 5.013, "c": 5.143, "alpha": 63.45, "beta": 89.63, "gamma": 61.05}, "sites": [["Cr", "1a", 0, 0, 0], ["Si", "1f", 0.5, 0, 0.5], ["F", "2i", 0.1585, 0.1215, 0.2668], ["F", "2i", 0.2664, 0.1283, 0.7222], ["F", "2i", 0.4265, 0.4043, 0.2934]], "relaxed_in": "r²SCAN+U (U = 1 eV on Cr)", "starting_structure": "a calculated one from the Alexandria database"}, "ground_state": {"method": "r²SCAN+U", "program": "dft", "energy_above_hull_meV_per_atom": 0, "magnetic_order": "ferromagnetic", "kind_of_order_is_decided_in_this_method": false}, "notes_on_the_results": {"notes": ["By Löwdin's projections, Cr's d orbitals hold 4.34 electrons, and dxy + dx²−y² − (dxz + dyz)/2 − dz² is −0.76, with z along the axis of Vzz. These counts move charge from anions to cations, so they compare only between sites with like neighbours, and to about 0.03 electron. A positive imbalance makes Vzz more positive, but uneven p orbitals, which aren't counted, often outweigh it.", "The remaining notes are on the crystal's structure and ground state.", "The lowest calculated mixture of competing phases rests on the fitted energy of Cr, with which that metal's compounds are usually off by 0.1 eV for each of its atoms, and seldom by over 0.3. Alloys and other metal-rich compounds of Cr are left out in r²SCAN+U, and one of them might lower the mixture.", "The magnetic order is undecided, since the lowest states are too close to rank with confidence.", "The gap depends on the order: in r²SCAN+U and on the same k-points, another state, with opposed spins and no net moment, has a gap that is 0.07 eV wider.", "The electrons with a U may settle in several states, and this is the lowest that a search found in this cell."]}, "run_times": {"this_property": ["r²SCAN+U single point with electric field gradients (8 atoms, 448 k-points, spin-polarised): 20 s on 16 vCPUs (AMD EPYC).", "r²SCAN+U single point (8 atoms, 448 k-points, spin-polarised): 20 s on 16 vCPUs (AMD EPYC).", "Together these used 11 vCPU-minutes."]}}